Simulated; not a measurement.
{"formula": "LaInO3", "space_group": "Pnma", "property": "spin–orbit splittings at the band edges", "method": {"name": "r²SCAN with spin–orbit coupling", "program": "dft", "known_error": "In our tests on 11 semiconductors with no atom heavier than tellurium, r²SCAN's split-off energies were typically 5% under the measured ones (in Carrier and Wei, arXiv:cond-mat/0403409), while its gaps are usually too narrow, and its spin splittings have had only one test against measurement (Sakano et al., arXiv:1205.3005)."}, "notes": ["The bands, and so the gap, were made self-consistent with spin–orbit coupling, with no atom moved.", "The crystal has an inversion, which with time reversal keeps every level twofold, so no band's spins are split.", "The remaining notes are on the crystal's structure and ground state.", "The gap in r²SCAN is typically 20 to 30% too narrow, by our tests."], "caution": "The crystal's structure or ground state is in some doubt; see the notes after the results.", "values": {"r²SCAN_gap_without_the_coupling_eV": 3.5, "r²SCAN_gap_with_the_coupling_eV": 3.5, "valence_top_at": "Γ", "conduction_bottom_at": "Γ", "valence_spin_splitting_meV": 0, "valence_spin_splitting_coefficient_α_eV_Å": 0, "conduction_spin_splitting_meV": 0, "conduction_spin_splitting_coefficient_α_eV_Å": 0}, "structure": {"cell": {"a": 5.949, "b": 8.252, "c": 5.734}, "sites": [["La", "4c", 0.0533, 0.25, 0.4845], ["In", "4a", 0, 0, 0], ["O", "4c", 0.4552, 0.25, 0.6129], ["O", "8d", 0.1984, 0.5598, 0.6961]], "relaxed_in": "r²SCAN", "starting_structure": "a measured one from the Crystallography Open Database"}, "ground_state": {"method": "r²SCAN", "program": "dft", "energy_above_hull_meV_per_atom": 0, "magnetic_order": "none"}, "notes_on_the_results": {"notes": ["Without the coupling, neither edge is a threefold level that lies clear of the other bands, so no split-off energy is given.", "The remaining notes are on the crystal's structure and ground state.", "Only estimates put some other structures of this formula higher, so one may still be lower. They rest partly on a stored DFT result in the DFT code's r²SCAN, and partly on structures that a learned potential relaxed, and DFT didn't."]}, "run_times": {"this_property": ["r²SCAN+SOC single point with band energies (20 atoms, 36 k-points, with a search for the band edges): 6.9 min on 16 vCPUs (AMD EPYC)."]}}